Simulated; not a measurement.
{"formula": "CsPu2F6", "space_group": "C2/m", "property": "relaxed structure and formation energy", "method": {"name": "r²SCAN", "program": "dft", "known_error": "On compounds of Pa to Cm in our tests, with or without rVV10, it missed over 50 measured formation enthalpies by 0.07 to 0.08 eV per atom and 147 volumes by 2.2% on average."}, "notes": ["A learned potential took the relaxation's first steps, and DFT finished it. No distortion of lower symmetry was looked for, except any that an order of spins or orbitals brings, so the crystal may be unstable against one.", "The hull is built from a list of measured and predicted phases of these elements, in the same method. Most of those were relaxed by a learned potential and then loosely by DFT, which in a few left the potential's cell as it was.", "In our tests the cohesive energies of Th to Cm missed by up to 1 eV per atom.", "The density takes Pu's mass number as 244.", "A label such as F1 counts that element's sites, in the structure's order.", "The formation energy is relative to bcc Cs, distorted δ-Pu (not its usual form, antiferromagnetic in r²SCAN, unlike the real metal) and F₂ molecules.", "Our list of phases has no other structure of this formula, so none was compared.", "A partly filled 5f shell has several states in r²SCAN, and a calculation can end in one that is up to 0.1 eV per atom above the lowest, with another gap and another ranking of the magnetic orders. In our tests, r²SCAN's volumes for metals with moments on plutonium ran from 6% too small to 10% too large. An order of the 5f electrons can distort a crystal far more here than it really does: in our tests it strained a cubic one by 3.5%.", "The moments on plutonium are the spins alone, without the orbital moment, which opposes the spin and is usually as large or larger. The real moments on plutonium, and their order, may be quite different, and in many such metals they vanish. With five 5f electrons plutonium's real moment is about 1 μB at most, and with six it is zero, so a larger spin here doesn't mean a larger real moment.", "Plutonium has no stable isotope, so this crystal is radioactive.", "Without a U, r²SCAN can turn an insulating oxide or halide with moments into a metal.", "r²SCAN can give a metal moments that are too large, or that the real one lacks, and can choose the wrong order."], "caution": "Some of these results are doubtful; see the notes after them.", "structure": {"cell": {"a": 6.594, "b": 11.454, "c": 5.67, "beta": 92.3}, "sites": [["Cs", "2a", 0, 0, 0], ["Pu", "4h", 0, 0.335, 0.5], ["F", "4i", 0.3471, 0, 0.6677], ["F", "8j", 0.1928, 0.2029, 0.2804]], "relaxed_in": "r²SCAN", "before_relaxation": {"source": "a calculated one from the Alexandria database", "space_group": "P-31m", "cell": {"a": 6.561, "c": 5.928}, "sites": [["Cs", "1a", 0, 0, 0], ["Pu", "2d", "1/3", "2/3", 0.5], ["F", "6k", 0.3864, 0, 0.2944]]}}, "values": {"formation_energy_eV_per_atom": -3.617, "energy_above_hull_meV_per_atom": 142, "cohesive_energy_eV_per_atom": 5.0, "band_gap_eV": 0.0, "states_at_fermi_level_per_eV_per_atom": 0.18, "unenhanced_sommerfeld_coefficient_mJ_per_K2_per_mol_of_atoms": 0.41, "density_g_per_cm3": 5.7, "volume_Å3_per_atom": 23.77, "magnetic_order": "ferromagnetic", "kind_of_order_is_decided_in_this_method": false, "net_moment_μB_per_formula_unit": 11.0, "formation_energy_with_spin_orbit_eV_per_atom": -3.566, "band_gap_with_spin_orbit_eV": 0.0, "states_at_fermi_level_with_spin_orbit_per_eV_per_atom": null, "dimensions_of_bonding": 3, "is_polar": false, "nearest_neighbours_Å": {"Pu–F": 2.36, "Cs–F": 3.02}, "neighbours": {"Cs": "6 F (2 at 3.02 and 4 at 3.06 Å) [CsF₆ octahedron, angles 81 to 99°]", "Pu": "6 F (4 at 2.36 and 2 at 2.37 Å)", "F1": "2 Pu at 2.36 Å (106° apart) and 1 Cs at 3.02 Å", "F2": "2 Pu at 2.36 and 2.37 Å (108° apart) and 1 Cs at 3.06 Å"}, "shortest_distances_of_other_pairs_Å": {"Pu–Pu": 3.78}, "lowest_mixture_of_other_formulas": [{"formula": "PuF3", "space_group": "P6_3cm", "share_of_atoms": 0.518, "formation_energy_eV_per_atom": -4.194, "structure_is_by_analogy": true}, {"formula": "Cs2PuF5", "space_group": "Pnma", "share_of_atoms": 0.444, "formation_energy_eV_per_atom": -3.565, "structure_is_from": "Alexandria"}, {"formula": "Pu", "space_group": "C2/m", "share_of_atoms": 0.037, "formation_energy_eV_per_atom": -0.025, "lies_below_the_elements_reference": true, "structure_is_from": "the Materials Project"}], "energy_above_that_mixture_meV_per_atom": 142}, "notes_on_the_results": {"notes": ["The values with spin–orbit coupling rest on a further run, with no atom moved and the spins started along c. All the others leave it out. With Pa to Cm we haven't tested the coupling's effect on the formation energy against measurement, and it can differ much between functionals and between programs. The states vary steeply with energy near the Fermi level, so their average can be far from the density at that level itself.", "The states at the Fermi level are averaged over about 0.1 eV. Its bands overlap so little that this average may be what gives it most of them, so they and the Sommerfeld coefficient are only rough.", "The crystal's relaxation began in space group P-31m with 9 atoms in the primitive cell, and didn't keep that symmetry.", "Through its 6 F, Pu shares edges with 3 Pu. That count leaves out Cs.", "The magnetic order is undecided, since the lowest states are too close to rank with confidence.", "The starting structure's symmetry leaves electrons in a partly filled degenerate level, so strains that split it were tried too, and led to this state.", "Spin–orbit coupling, which the search of orders leaves out, splits an f shell's levels by itself, so the real crystal may gain nothing by distorting.", "Any gap is under 0.05 eV, as the valence and conduction bands touch or nearly do. They are at most 0.01 eV apart. DFT can miss strong correlation in the 5f bands of plutonium, so the real states at the Fermi level may be quite different.", "With spin–orbit coupling it has no gap, as the valence and conduction bands, of both spins together, overlap by at least 0.13 eV."]}, "run_times": {"relaxation_and_ground_state": ["The learned potential PET-OMat, first guess at the structure, which DFT may not use (9 atoms): 7 s on 4 vCPUs (Intel Xeon).", "r²SCAN single point, 16 runs (spin-polarised): from 31 s (9 atoms, 80 k-points, light settings) to 1.9 min (9 atoms, 90 k-points, light settings) on 4 vCPUs (Intel Xeon), summing to 14 min.", "r²SCAN single point, 15 runs (spin-polarised): from 17 s (18 atoms, 48 k-points, light settings) to 2.2 min (18 atoms, 324 k-points) on 16 vCPUs, summing to 13 min.", "r²SCAN relaxation, 5 runs (spin-polarised): from 2.0 min (18 atoms, 108 k-points, 7 steps) to 6.5 min (9 atoms, 192 k-points, 20 steps) on 16 vCPUs (Intel Xeon), summing to 22 min.", "r²SCAN single point with band energies, 2 runs (9 atoms, 432 k-points, spin-polarised): 79 s (bands at 10 k-points) and 3.0 min (bands at 299 k-points) on 16 vCPUs (Intel Xeon).", "r²SCAN single point with density of states (9 atoms, 90 k-points, 720-point k-mesh for the density of states, spin-polarised): 43 s on 16 vCPUs (Intel Xeon).", "r²SCAN+SOC single point with density of states (9 atoms, 90 k-points, 720-point k-mesh for the density of states): 6.1 min on 16 vCPUs (Intel Xeon).", "r²SCAN+SOC single point with band energies (9 atoms, 90 k-points, bands at 13 k-points): 3.5 min on 16 vCPUs (Intel Xeon).", "Together these used 14 vCPU-hours."]}}